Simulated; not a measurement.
{"formula": "CeSc2I6", "space_group": "C2/m", "property": "magnetic ground state among collinear orders", "method": {"name": "r²SCAN+rVV10", "program": "dft", "known_error": "On compounds of Ce, Yb and the actinides in our tests, it told rightly whether a magnet has a net moment or is an antiferromagnet in 29 of 41, and gave moments to 30 of 43 that have no magnetic order. Its competing phases and elements may have used any of our builds. Put on one zero, their energies agreed within 0.13 meV per atom in nine of ten, but about one magnetic run in fifty ended in another state."}, "notes": ["The moments are spins alone, and a site's is that within a sphere whose radius is about 0.4 of its atom's shortest bond.", "The values with spin–orbit coupling rest on a further run, with no atom moved and the spins started along c. All the others leave it out. A small change in Ce's spin doesn't show that the coupling matters little.", "r²SCAN leaves the 4f electron of trivalent Ce at the Fermi level, which can make an insulator a metal. A partly filled 4f shell has several states in r²SCAN, and a calculation can end in one that is up to 0.1 eV per atom above the lowest.", "Beside the open 4f shell of trivalent Ce, Eu or Yb, the gap in r²SCAN+rVV10 usually opens at the 4f levels, and was 4 to 8 times too narrow in our tests on five oxides.", "The moment on Ce is the spin alone, without the orbital moment, which opposes the spin and is usually larger."], "caution": "Some of these results are doubtful; see the notes after them.", "values": {"magnetic_order": "antiferromagnetic", "kind_of_order_is_decided_in_this_method": true, "net_moment_μB_per_formula_unit": 0.0, "site_moments_μB": {"Ce": [1.5, -1.5], "Sc": [0.56, -0.56]}, "with_spin_orbit": {"sizes_of_spin_moments_μB": {"Ce": 1.48, "Sc": 0.56}}, "without_it_on_the_same_k_points": {"sizes_of_spin_moments_μB": {"Ce": 1.5, "Sc": 0.56}}}, "structure": {"cell": {"a": 15.108, "b": 4.085, "c": 11.893, "beta": 119.02}, "sites": [["Ce", "2a", 0, 0, 0], ["Sc", "4i", 0.3484, 0, 0.6926], ["I", "4i", -0.002, 0, 0.2689], ["I", "4i", 0.3163, 0, 0.4165], ["I", "4i", 0.3147, 0, 0.9131]], "relaxed_in": "r²SCAN+rVV10", "starting_structure": "a calculated one from the Alexandria database"}, "ground_state": {"method": "r²SCAN+rVV10", "program": "dft", "energy_above_hull_meV_per_atom": 35}, "notes_on_the_results": {"notes": ["By their coarse meshes of k-points, the list's energies can be several meV off.", "Sc spins are parallel out to 4.09 Å, and opposed in all of the Sc–Sc pairs at 4.56 Å and in none at 6.48 Å. Ce spins are parallel out to 4.09 Å, and opposed in all of the Ce–Ce pairs at 7.83 Å and in none at 8.17 Å. The spins form (100) layers 2.0 to 2.6 Å apart, three up and three down.", "This is the lowest state found from 21 collinear starts. The list's distances and energies, per Ce or Sc atom, are from rougher runs with fewer k-points, on the structure relaxed from parallel spins. With the two compared states relaxed and with the full k-points, this state lies 13.3 meV per Ce or Sc atom below the state that is the list's zero. The list leaves out further states, from −1.2 up.", "The ground state's band edges weren't searched for again with spin–orbit coupling, so its gap with that may be too wide."]}}